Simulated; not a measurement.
{"formula": "LiSr2C3H", "space_group": "P4/mbm", "property": "relaxed structure and formation energy", "method": {"name": "r²SCAN", "program": "dft", "known_error": "On alloys and other crystals with few anions or none in our tests, it missed measured formation enthalpies by 0.05 eV per atom and volumes by 1.5% on average. Its competing phases and elements may have used any of our builds. Put on one zero, their energies agreed within 0.13 meV per atom in nine of ten, but about one magnetic run in fifty ended in another state."}, "notes": ["A learned potential took the relaxation's first steps, and DFT finished it. No distortion of lower symmetry was looked for, except any that an order of spins or orbitals brings, so the crystal may be unstable against one.", "The hull is built from a list of measured and predicted phases of these elements, in the same method. Most of those were relaxed by a learned potential and then loosely by DFT, which in a few left the potential's cell as it was.", "A label such as C1 counts that element's sites, in the structure's order.", "Our list of phases has no other structure of this formula, so none was compared.", "The gap in r²SCAN is typically 20 to 30% too narrow, by our tests."], "structure": {"cell": {"a": 7.173, "c": 3.969}, "sites": [["Li", "2a", 0, 0, 0], ["Sr", "4h", 0.1816, 0.6816, 0.5], ["C", "2d", 0, 0.5, 0], ["C", "4g", 0.3693, 0.8693, 0], ["H", "2b", 0, 0, 0.5]], "relaxed_in": "r²SCAN", "before_relaxation": {"source": "a guess, made by putting other elements into another crystal's structure, and relaxing or resizing it with learned potentials", "space_group": "P4/mbm", "cell": {"a": 7.16, "c": 3.955}, "sites": [["Li", "2a", 0, 0, 0], ["Sr", "4h", 0.1806, 0.6806, 0.5], ["C", "2d", 0, 0.5, 0], ["C", "4g", 0.3689, 0.8689, 0], ["H", "2b", 0, 0, 0.5]]}}, "values": {"formation_energy_eV_per_atom": -0.316, "energy_above_hull_meV_per_atom": 0, "cohesive_energy_eV_per_atom": 4.65, "band_gap_eV": 1.59, "gap_is_direct": false, "least_direct_gap_eV": 1.98, "density_g_per_cm3": 3.56, "volume_Å3_per_atom": 14.59, "magnetic_order": "none", "dimensions_of_bonding": 3, "is_polar": false, "nearest_neighbours_Å": {"C–C": 1.33, "Li–H": 1.98, "Sr–H": 2.63}, "neighbours": {"Li": "2 H at 1.98 Å (180° apart) and 4 C at 2.81 Å [LiH₂C₄ octahedron]", "Sr": "2 H at 2.63 Å and 8 C (2 at 2.71, 2 at 2.75 and 4 at 3.02 Å)", "C1": "2 C at 1.33 Å (180° apart) and 4 Sr at 2.71 Å", "C2": "1 C at 1.33 Å, 6 Sr (2 at 2.75 and 4 at 3.02 Å) and 2 Li at 2.81 Å", "H": "2 Li at 1.98 Å (180° apart) and 4 Sr at 2.63 Å"}, "shortest_distances_of_other_pairs_Å": {"Li–Sr": 3.29, "Sr–Sr": 3.68, "Li–Li": 3.97}, "lowest_mixture_of_other_formulas": [{"formula": "Sr2C3", "space_group": "C2/m", "share_of_atoms": 0.595, "formation_energy_eV_per_atom": -0.172, "structure_is_from": "our own calculations"}, {"formula": "LiSrH3", "space_group": "Pm-3m", "share_of_atoms": 0.238, "formation_energy_eV_per_atom": -0.607}, {"formula": "Li4C3", "space_group": "C2/m", "share_of_atoms": 0.167, "formation_energy_eV_per_atom": -0.101, "structure_is_from": "OQMD"}], "energy_above_that_mixture_meV_per_atom": -52}, "notes_on_the_results": {"notes": ["Through its 4 C and 2 H, Li shares faces with 8 Sr, and corners with 6 Li (Li–H/C–Li 129 to 180°) and 8 Sr. Through its 8 C and 2 H, Sr shares faces with 4 Li and 9 Sr, and corners with 4 Li and 10 Sr.", "The formation energy is relative to bcc Li, fcc Sr (ferromagnetic in r²SCAN, unlike the real metal; the moments lower that metal by about 8 meV per Sr atom), graphite and H₂ molecules.", "The relaxed crystal is itself among the listed phases, one built by analogy with a form of LiCa₂C₃H.", "No moments survive from a start with parallel spins.", "The band gap is indirect, from Z to a point near k = (0.09, 0.09, 0). The least direct gap lies at a point near k = (0.11, 0.11, 0). Here k is in the reciprocal axes of the conventional cell."]}, "run_times": {"relaxation_and_ground_state": ["The learned potential PET-MAD, first guess at the structure, which DFT may not use (14 atoms): 14 s on 4 vCPUs (AMD EPYC).", "r²SCAN single point, 2 runs (14 atoms): 14 s (180 k-points) and 15 s (48 k-points, spin-polarised) on 4 vCPUs (Intel Xeon).", "r²SCAN relaxation (14 atoms, 48 k-points, 6 steps): 15 s on 4 vCPUs (Intel Xeon).", "r²SCAN single point with band energies, 3 runs (14 atoms, 48 k-points): from 8 s (bands at 19 k-points) to 15 s (bands at 55 k-points) on 4 vCPUs (Intel Xeon), summing to 36 s.", "Together these used 6.3 vCPU-minutes."]}}